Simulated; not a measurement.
{"formula": "Sn3TeSe8", "space_group": "R-3m", "property": "Mössbauer parameters", "of": {"nucleus": "119Sn"}, "method": {"name": "r²SCAN+rVV10", "program": "dft", "known_error": "In our tests its isomer shifts missed 27 measured ones by 0.12 mm/s on average, and its splittings were typically a quarter off, and too large for tin(II)."}, "notes": ["The parameters are for atoms at rest. Velocities are for the γ ray of 23.87 keV. The splitting has the sign of eQVzz, for the excited level's tabulated quadrupole moment Q of −132 mb (Stone, IAEA, INDC(NDS)-0833, 2021).", "The isomer shift is against CaSnO₃ or SnO₂, from the density at the nucleus by a straight line that is fitted to the measured shifts of 27 sites. How well it ranks similar crystals hasn't been tested.", "Spin–orbit coupling is left out, which can move the gradients at and beside Sn and Te. In our tests it moved some heavy elements' by next to nothing, and Bi's in Bi₂Se₃ by over half."], "caution": "The crystal's structure or ground state is in some doubt; see the notes after the results.", "structure": {"cell": {"a": 7.705, "c": 18.905}, "sites": [["Sn", "9d", 0.5, 0, 0.5], ["Te", "3b", 0, 0, 0.5], ["Se", "6c", 0, 0, 0.2492], ["Se", "18h", 0.1618, 0.8382, 0.0815]], "relaxed_in": "r²SCAN+rVV10", "starting_structure": "a calculated one from the Alexandria database"}, "values": {"sites": {"Sn": {"isomer_shift_mm_per_s": 1.37, "quadrupole_splitting_mm_per_s": 0.03, "Vzz_1e21_V_per_m2": -0.29, "asymmetry": {"from": 0.73, "to": 0.76}, "Vzz_axis": "at right angles to c"}}}, "ground_state": {"method": "r²SCAN+rVV10", "program": "dft", "energy_above_hull_meV_per_atom": 14, "magnetic_order": "none"}, "notes_on_the_results": {"notes": ["By Löwdin's projections, Sn's valence shell holds 1.27 s and 2.09 p electrons, of which the p orbital along the axis of Vzz holds 0.70 electrons, and the two across it 0.70 each on average. These counts move charge from anions to cations, so they compare only between sites with like neighbours, and to about 0.03 electron. In our tests an imbalance of under 0.2 electron followed the gradient poorly. In a few test crystals an s electron was worth about +3.6 mm/s of shift, and a p electron −0.4.", "The remaining notes are on the crystal's structure and ground state.", "The crystal's relaxation began in space group C2/m with 12 atoms in the primitive cell, and ended within 0.03 Å of the higher symmetry of space group R-3m.", "The ground state's bands, in r²SCAN+rVV10, touch or overlap only slightly, and that functional can close a real gap."]}, "run_times": {"this_property": ["r²SCAN+rVV10 single point with electric field gradients, 2 runs (12 atoms): 18 s (300 k-points) and 19 s (576 k-points) on 16 vCPUs (AMD EPYC).", "r²SCAN+rVV10 single point (12 atoms, 300 k-points): 23 s on 16 vCPUs (AMD EPYC).", "Together these used 16 vCPU-minutes."]}}